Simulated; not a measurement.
{"formula": "Cu2ZnTiS4", "space_group": "I-42m", "property": "electronic permittivity and Born charges", "method": {"name": "HSE06 perturbation theory, with the ions held, on the structure from r²SCAN", "program": "dft", "known_error": "In our tests of HSE06 on 19 crystals without moments, the electronic permittivity was typically 2% from the measured one, and at worst 35% too low."}, "notes": ["The indices and the reflectance, at normal incidence, hold well below the gap and above the vibrations, and the polarisability is by Clausius and Mossotti's relation. A single permittivity is a mean over directions, and the single index and the reflectance follow from the mean electronic permittivity. The principal indices are listed lowest first, and the birefringence is their spread.", "Tensors have x along a and y in the plane of a and b, and a Born tensor is that of the atom at its site's listed position, with a row for each direction of the field.", "The structure's stability wasn't tested in HSE06.", "The remaining notes are on the crystal's structure and ground state.", "r²SCAN puts Cu's and Ag's filled d levels too high, so such a compound's gap is typically 0.6 to 1.1 eV too narrow, and can close."], "caution": "Some of these results are doubtful; see the notes after them.", "structure": {"cell": {"a": 5.353, "c": 10.512}, "sites": [["Cu", "4d", 0, 0.5, 0.25], ["Zn", "2a", 0, 0, 0], ["Ti", "2b", 0, 0, 0.5], ["S", "8i", 0.2464, 0.2464, 0.3727]], "relaxed_in": "r²SCAN", "starting_structure": "a calculated one from the Alexandria database"}, "values": {"electronic_permittivity": 7.84, "refractive_index": 2.8, "principal_refractive_indices": [2.752, 2.752, 2.891], "birefringence": 0.139, "reflectance_below_the_gap": 0.224, "electronic_polarisability_Å3_per_formula_unit": 25.0, "electronic_permittivity_tensor": [[7.57, 0, 0], [0, 7.57, 0], [0, 0, 8.36]], "born_charges_e": [{"site": "Cu", "mean": 0.69, "tensor": [[0.65, -0.1, 0], [0.1, 0.65, 0], [0, 0, 0.77]]}, {"site": "Zn", "mean": 2.27, "tensor": [[2.71, 0, 0], [0, 2.71, 0], [0, 0, 1.38]]}, {"site": "Ti", "mean": 3.85, "tensor": [[3.75, 0, 0], [0, 3.75, 0], [0, 0, 4.06]]}, {"site": "S", "mean": -1.88, "tensor": [[-1.94, -1.05, 0.5], [-1.05, -1.94, 0.5], [0.63, 0.63, -1.74]]}]}, "ground_state": {"method": "r²SCAN", "program": "dft", "energy_above_hull_meV_per_atom": 37, "magnetic_order": "none"}, "notes_on_the_results": {"notes": ["Where the gap without exact exchange is narrow or closed, as it is here, HSE06's electronic permittivity can be far off."]}, "run_times": {"this_property": ["HSE06 single point (8 atoms, 75 k-points): 10 s on 16 vCPUs (AMD EPYC).", "HSE06 DFPT permittivity and Born charges with their ground state (8 atoms, 75 k-points, further k-points of its own for the field's response): 38 s on 16 vCPUs (AMD EPYC).", "Together these used 13 vCPU-minutes."]}}